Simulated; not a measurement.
{"material": "amorphous SiO₂/largely crystalline HfO₂ with an oxide layer of 75% Y and 25% Gd", "family": "dipole layers between amorphous silica and largely crystalline hafnia", "design": {"dopant": "Y", "codopant": "Gd", "share": 25}, "added_cations_1e14_per_cm2": {"Gd": 1.81, "Y": 5.44}, "method": "Learned potentials made this structure. NEP89 quenched the two films, and PET-MAD relaxed them, and then, with every mass set to 25 u, melted the middle of the stack at 5000 K, held it at 3200 K for 4.5 ps, cooled it to 1400 K in 9 ps and then to 100 K, and relaxed it. r²SCAN in VASP at 420 eV (PAW, Γ point, dipole correction) then relaxed it for up to 12 steps, towards 0.12 eV/Å. Atoms tagged 0 stayed where the potentials put them, and those tagged 2 moved as one body. A threshold shift is the vacuum step of a blank, which is the same stack with a layer of HfO₂, less this stack's. The learned potential is poor for open 4f shells, so it melted Y in place of Gd, and only the DFT relaxation tells the two apart. There Gd is trivalent, with its 4f electrons held in the core, so their levels are left out of the gap. Our DFT code has no PAW file of Eu, Gd or Yb with 4f in the core, so VASP calculated these cells. The undoped ones are our DFT code's.", "check_against_measurements": "This method missed its check: for six elements, differences between mean shifts were 0.32 V off, where 0.25 was allowed and predicting no change gives 0.44. That supports a large change's direction, and not its size. The other quantities are unchecked. Measured with Gd alone, in other stacks: about −0.35 V from a cap of unknown dose, though +0.11 V without the gate's silicon overlayer (Caraveo-Frescas et al., Applied Physics Letters, 2012). Measured with Y alone, in other stacks: −0.14 V for 0.1 nm of its oxide, and −0.22 V for 0.7 nm (Zheng et al., IEEE Transactions on Electron Devices, 2022).", "limits": "There is no silicon channel, gate metal or fixed charge, and the layer was put at the interface by hand. The potentials have no explicit long-range electrostatics. PET-MAD's energies favour large dipoles more than r²SCAN's do, so it probably exaggerates differences between layers. The slab's free faces can set its gap. The melt's height is fixed by an assumed volume for each oxide, which the added thickness mostly repeats.", "note": "This is one small glass. Its step scatters from glass to glass by 0.6 to 1.2 V, depending on the layer, so only the mean of many is a prediction. A state's shares are of its weight inside VASP's PAW spheres, and another division would give other shares.", "zero_of_the_shifts": "The blank only adds HfO₂ to HfO₂, which should shift nothing, yet its vacuum step lies 0.26 ± 0.05 V from that of the stack with no layer, for an unknown cause. So the zero of these shifts is unsure by about that much, and those from the blank were mostly more negative than the measured ones.", "threshold_shift_of_all_cells_V": {"mean": -0.417, "standard_error": 0.066, "cells": 128, "mean_from_the_stack_with_no_layer": -0.152}, "r2SCAN": {"vacuum_step_hafnia_less_silica_eV": -2.404, "slab_gap_eV": 3.41, "highest_filled_state_shares": {"O": 0.94, "Si": 0.01, "Hf": 0.0, "Y": 0.05, "Gd": 0.0}, "lowest_empty_state_shares": {"O": 0.15, "Si": 0.0, "Hf": 0.85, "Y": 0.0, "Gd": 0.0}, "threshold_shift_V": 1.065, "largest_force_left_eV_per_angstrom": 0.151, "dopants": {"Gd": {"effective_coordination_number": 5.37, "oxygen_bond_angstrom": 2.314, "share_of_its_oxygens_on_Si": 0.36, "share_of_its_oxygens_on_Hf": 0.73}, "Y": {"effective_coordination_number": 4.77, "oxygen_bond_angstrom": 2.235, "share_of_its_oxygens_on_Si": 0.64, "share_of_its_oxygens_on_Hf": 0.61}}, "Si_O_Si_bridges": 37, "oxygens_on_one_Si": 22, "O_O_bonds": 0}, "structure_from_the_learned_potentials": {"cell_angstrom": [10.5, 10.5, 30.0], "elements": "O Si O O O O Si O O O Si O O O Si O O Si O Si O Si O O O Si O Si Si O Si Si O O O O Si O O O O O Si O O O O O Si Si Si Si O O O O O O O O Si O O Si Si Si O O Si O Si O Hf O O O Hf Hf Hf O O O Hf Hf O O O Hf Hf O O Hf O O O O Hf O O Hf Hf Hf O O O O O O Hf O Hf O O O O O Hf O Hf Hf O Hf O Hf O O O O O O Hf O Hf O O O O O Hf Hf O O O O O Y O O O Y O Gd Y O O O Y O Y Y O Gd O O", "tags": "10101111011001011011101010001011110111000010000100101010010000010110110022222221112212211212111112211222112221112121212121212121221122121211121111111111111111111111", "positions_angstrom": [[0.796, 1.294, 15.62], [9.276, 6.598, 9.134], [1.849, 8.975, 11.924], [2.996, 5.014, 5.417], [8.74, 2.232, 11.025], [9.679, 8.408, 11.502], [10.093, 1.781, 11.838], [7.954, 9.992, 13.718], [1.563, 6.036, 7.148], [8.774, 6.184, 10.622], [0.333, 9.305, 12.191], [9.256, 2.443, 7.702], [2.486, 1.594, 9.142], [9.814, 6.344, 13.068], [8.118, 1.306, 7.591], [8.861, 5.256, 15.287], [4.459, 4.525, 12.185], [5.619, 5.34, 8.688], [5.385, 9.018, 12.854], [6.483, 10.229, 13.048], [5.847, 5.3, 10.276], [3.418, 9.474, 7.671], [2.106, 3.413, 14.187], [8.483, 7.932, 8.616], [7.444, 7.298, 12.69], [4.455, 5.193, 6.12], [5.246, 6.572, 5.758], [1.819, 4.564, 6.484], [9.156, 4.915, 16.83], [4.248, 5.209, 7.778], [1.906, 2.504, 15.505], [1.75, 2.875, 9.916], [2.002, 5.279, 12.419], [10.393, 0.251, 11.631], [0.328, 7.123, 9.08], [6.947, 4.608, 12.746], [8.86, 7.114, 11.989], [7.874, 1.034, 16.005], [0.644, 3.569, 8.989], [4.739, 2.2, 7.834], [10.146, 8.079, 6.706], [4.772, 8.794, 7.095], [5.929, 4.26, 11.534], [6.522, 4.073, 8.169], [7.016, 1.912, 6.557], [3.622, 9.763, 9.274], [6.17, 6.789, 8.216], [6.763, 0.394, 11.551], [5.922, 2.996, 7.078], [5.887, 7.631, 6.842], [7.258, 1.624, 10.6], [8.675, 8.676, 7.19], [0.071, 9.326, 13.821], [8.685, 10.321, 7.239], [9.735, 2.146, 13.399], [0.257, 4.085, 6.381], [2.465, 3.141, 7.006], [4.315, 5.128, 17.228], [2.119, 8.528, 7.524], [7.323, 1.287, 9.005], [10.026, 3.853, 7.835], [3.101, 0.407, 6.938], [5.366, 3.873, 5.818], [3.202, 5.193, 11.32], [0.922, 7.451, 7.587], [6.228, 0.837, 15.747], [2.84, 4.035, 10.234], [9.201, 5.213, 8.235], [2.321, 5.055, 13.983], [3.579, 6.648, 10.804], [3.167, 1.871, 7.686], [7.318, 8.254, 6.352], [9.61, 2.382, 23.053], [8.256, 9.386, 24.514], [3.005, 5.882, 24.524], [8.255, 5.881, 24.515], [9.623, 5.88, 23.047], [6.954, 4.129, 24.153], [9.623, 9.383, 23.045], [6.771, 5.849, 20.046], [5.443, 9.698, 20.598], [3.289, 1.716, 15.922], [1.708, 7.631, 24.154], [6.96, 7.632, 24.145], [9.42, 6.008, 20.93], [8.197, 0.646, 22.563], [5.806, 2.384, 24.582], [0.578, 2.457, 18.371], [8.067, 7.429, 20.388], [2.947, 4.124, 22.572], [7.138, 2.458, 20.527], [1.701, 0.634, 24.161], [9.626, 9.398, 16.271], [1.744, 5.91, 20.82], [0.923, 2.539, 11.287], [9.696, 7.883, 19.248], [6.064, 6.22, 17.803], [0.553, 2.382, 24.583], [5.476, 4.129, 22.769], [2.78, 0.712, 20.098], [2.367, 3.885, 20.598], [4.371, 5.882, 23.051], [0.227, 4.129, 22.77], [5.815, 5.887, 24.573], [1.962, 7.074, 18.638], [0.623, 4.174, 19.369], [2.959, 7.634, 22.569], [5.475, 0.636, 22.769], [4.359, 2.383, 23.06], [9.408, 1.447, 18.8], [9.424, 0.278, 14.828], [6.135, 6.861, 15.982], [5.816, 9.38, 24.575], [5.628, 10.009, 16.479], [5.486, 7.633, 22.757], [7.734, 4.973, 17.647], [6.954, 0.635, 24.152], [8.422, 9.508, 20.733], [4.37, 9.384, 23.053], [5.507, 9.436, 18.449], [2.997, 2.385, 24.542], [3.14, 7.342, 20.229], [8.198, 4.123, 22.565], [5.919, 4.096, 20.58], [0.564, 5.885, 24.577], [2.685, 9.267, 20.524], [3.004, 9.385, 24.525], [2.921, 2.804, 18.907], [0.227, 0.636, 22.77], [2.946, 0.646, 22.574], [4.114, 3.145, 17.362], [5.625, 3.618, 18.715], [1.702, 4.129, 24.16], [8.247, 2.384, 24.532], [4.552, 7.584, 18.642], [0.238, 7.632, 22.76], [3.918, 0.209, 18.442], [8.21, 7.634, 22.56], [6.983, 0.446, 20.81], [0.285, 6.188, 19.385], [7.137, 8.044, 18.542], [0.563, 9.379, 24.576], [1.368, 2.126, 20.705], [4.266, 5.55, 20.885], [1.217, 5.752, 14.945], [2.42, 10.266, 16.746], [3.694, 5.762, 14.508], [1.891, 8.308, 16.013], [5.856, 0.814, 14.156], [5.761, 6.747, 13.877], [7.023, 0.334, 18.767], [10.381, 7.488, 15.127], [7.594, 2.51, 18.036], [5.784, 2.2, 16.563], [1.818, 3.519, 16.786], [1.375, 0.516, 18.516], [9.004, 4.367, 13.398], [4.226, 2.561, 21.005], [3.746, 8.755, 11.091], [2.588, 6.367, 16.6], [10.271, 6.002, 17.32], [9.063, 9.792, 18.362], [9.58, 3.365, 17.12], [6.191, 2.801, 10.909]]}, "structure_after_r2SCAN": {"cell_angstrom": [10.5, 10.5, 30.0], "elements": "O Si O O O O Si O O O Si O O O Si O O Si O Si O Si O O O Si O Si Si O Si Si O O O O Si O O O O O Si O O O O O Si Si Si Si O O O O O O O O Si O O Si Si Si O O Si O Si O Hf O O O Hf Hf Hf O O O Hf Hf O O O Hf Hf O O Hf O O O O Hf O O Hf Hf Hf O O O O O O Hf O Hf O O O O O Hf O Hf Hf O Hf O Hf O O O O O O Hf O Hf O O O O O Hf Hf O O O O O Y O O O Y O Gd Y O O O Y O Y Y O Gd O O", "tags": "10101111011001011011101010001011110111000010000100101010010000010110110022222221112212211212111112211222112221112121212121212121221122121211121111111111111111111111", "positions_angstrom": [[0.64, 1.423, 15.838], [9.276, 6.598, 9.134], [1.826, 8.918, 11.861], [2.996, 5.014, 5.417], [8.699, 2.239, 11.073], [9.637, 8.374, 11.49], [10.099, 1.686, 11.758], [7.925, 9.892, 13.668], [1.563, 6.036, 7.148], [8.77, 6.142, 10.608], [0.314, 9.297, 12.091], [9.256, 2.443, 7.702], [2.486, 1.594, 9.142], [9.719, 6.318, 13.061], [8.118, 1.306, 7.591], [8.678, 4.85, 15.077], [4.42, 4.481, 12.16], [5.619, 5.34, 8.688], [5.339, 8.957, 12.78], [6.467, 10.129, 12.959], [5.83, 5.258, 10.271], [3.418, 9.474, 7.671], [1.914, 3.302, 14.021], [8.483, 7.932, 8.616], [7.356, 7.284, 12.592], [4.455, 5.193, 6.12], [5.246, 6.572, 5.758], [1.819, 4.564, 6.484], [8.963, 4.703, 16.636], [4.248, 5.209, 7.778], [1.838, 2.503, 15.424], [1.747, 2.864, 9.903], [1.934, 5.236, 12.326], [10.398, 0.19, 11.371], [0.328, 7.123, 9.08], [6.911, 4.564, 12.681], [8.795, 7.094, 11.96], [7.795, 0.965, 15.888], [0.644, 3.569, 8.989], [4.739, 2.2, 7.834], [10.146, 8.079, 6.706], [4.772, 8.794, 7.095], [5.878, 4.192, 11.498], [6.522, 4.073, 8.169], [7.016, 1.912, 6.557], [3.622, 9.763, 9.274], [6.17, 6.789, 8.216], [6.797, 0.301, 11.481], [5.922, 2.996, 7.078], [5.887, 7.631, 6.842], [7.236, 1.588, 10.593], [8.675, 8.676, 7.19], [0.078, 9.434, 13.723], [8.685, 10.321, 7.239], [9.772, 1.934, 13.354], [0.257, 4.085, 6.381], [2.465, 3.141, 7.006], [4.296, 4.949, 17.184], [2.119, 8.528, 7.524], [7.323, 1.287, 9.005], [10.026, 3.853, 7.835], [3.101, 0.407, 6.938], [5.366, 3.873, 5.818], [3.18, 5.17, 11.28], [0.922, 7.451, 7.587], [6.161, 0.73, 15.601], [2.851, 4.014, 10.191], [9.201, 5.213, 8.235], [2.207, 4.945, 13.889], [3.599, 6.626, 10.811], [3.167, 1.871, 7.686], [7.318, 8.254, 6.352], [9.274, 2.126, 22.839], [7.919, 9.13, 24.299], [2.669, 5.625, 24.309], [7.919, 5.625, 24.3], [9.287, 5.624, 22.832], [6.618, 3.873, 23.938], [9.287, 9.127, 22.83], [6.595, 5.598, 19.87], [5.409, 9.47, 20.314], [3.147, 1.578, 15.758], [1.372, 7.375, 23.939], [6.624, 7.376, 23.93], [9.203, 5.744, 20.707], [7.861, 0.39, 22.349], [5.469, 2.128, 24.367], [0.418, 2.226, 18.166], [7.904, 7.222, 20.175], [2.611, 3.868, 22.358], [6.95, 2.224, 20.39], [1.364, 0.378, 23.946], [9.741, 9.43, 16.192], [1.569, 5.685, 20.6], [0.896, 2.529, 11.269], [9.56, 7.658, 19.104], [5.971, 6.066, 17.636], [0.217, 2.126, 24.368], [5.14, 3.873, 22.554], [2.606, 0.509, 19.918], [2.197, 3.651, 20.351], [4.035, 5.626, 22.836], [-0.109, 3.873, 22.556], [5.479, 5.631, 24.359], [1.774, 6.905, 18.455], [0.581, 3.988, 19.061], [2.623, 7.378, 22.354], [5.139, 0.38, 22.554], [4.023, 2.127, 22.845], [9.28, 1.39, 18.831], [9.349, 0.273, 14.738], [6.014, 6.722, 15.827], [5.48, 9.124, 24.36], [5.584, 9.884, 16.304], [5.15, 7.377, 22.542], [7.52, 4.724, 17.435], [6.618, 0.378, 23.938], [8.361, 9.265, 20.626], [4.034, 9.127, 22.838], [5.397, 9.241, 18.229], [2.66, 2.129, 24.327], [2.989, 7.114, 20.003], [7.862, 3.867, 22.35], [5.766, 3.88, 20.444], [0.228, 5.629, 24.363], [2.728, 9.051, 20.436], [2.668, 9.129, 24.31], [2.697, 2.42, 18.642], [-0.109, 0.38, 22.555], [2.61, 0.389, 22.36], [4.011, 2.969, 17.217], [5.424, 3.266, 18.646], [1.366, 3.873, 23.945], [7.911, 2.128, 24.318], [4.384, 7.401, 18.424], [-0.098, 7.376, 22.546], [3.718, -0.093, 18.252], [7.874, 7.378, 22.345], [6.884, 0.213, 20.543], [0.122, 5.959, 19.19], [6.967, 7.793, 18.396], [0.227, 9.123, 24.362], [1.184, 1.931, 20.503], [4.049, 5.286, 20.672], [1.128, 5.658, 14.86], [2.202, 10.122, 16.584], [3.606, 5.586, 14.43], [1.869, 8.158, 15.861], [5.836, 0.762, 14.005], [5.696, 6.572, 13.73], [7.008, 0.093, 18.545], [10.382, 7.466, 15.037], [7.453, 2.334, 17.911], [5.66, 2.069, 16.403], [1.99, 3.649, 16.582], [1.092, 0.174, 18.44], [9.004, 4.255, 13.151], [3.937, 2.28, 20.801], [3.748, 8.74, 11.073], [2.62, 6.198, 16.476], [9.982, 5.864, 17.142], [9.242, 9.7, 18.326], [9.464, 3.204, 17.037], [6.123, 2.717, 10.912]]}, "run_times": ["melt and quench of 2 cells with the learned potential PET-MAD, 64 runs (164 atoms): 2,762 to 4,802 s each on 4 vCPUs (AMD EPYC, Intel Xeon).", "r²SCAN relaxation in VASP, 128 runs (164 atoms): 996 to 7,577 s each on 16 vCPUs (AMD EPYC, Intel Xeon).", "HSE06 single point in VASP, 4 runs (164 atoms): 1,537 to 2,194 s each on 16 vCPUs (AMD EPYC, Intel Xeon)."]}